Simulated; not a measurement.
{"material": "amorphous Ga₀.₅Y₀.₅O₁.₂₉N₀.₁₄ on GaN", "family": "amorphous insulators on GaN and silicon carbide", "design": {"channel": "GaN", "host": "Ga", "guest": "Y", "share": 0.5, "nitrogen": 0.1}, "what": "one cell of amorphous Ga₀.₅Y₀.₅O₁.₂₉N₀.₁₄", "formula": "Ga23Y23N6O60", "method": "Quenched from the melt with the learned potential PET-MAD, which also gave the vibrations, and relaxed with its cell in r²SCAN (our DFT code). The gap with vibrations is from one snapshot, so its difference from the gap at rest is noisy. A gap is at Γ. It passes over one filled level for every 20 anions, and up to as many empty ones that are spread over fewer than ten atoms. The optical permittivity is from r²SCAN in VASP.", "check_against_measurements": {"summary": "Barriers for holes were compared with 18 photoemission values from three groups, mostly of simple oxides on GaN. A change of insulator within one group's values was 0.63 eV off, against 1.03 eV for predicting no change, but among the metal oxides alone it was hardly better than predicting no change. Barriers for electrons failed the same check (1.6 eV off, no better than no change), and oxynitrides, the interface's own dipole and the other properties are unchecked.", "properties": {"barrier for holes": {"bar": "missed, with an error in a change of 0.63 eV, where 0.5 was allowed and predicting no change gives 1.03", "least_change_taken_as_resolved": "0.65 eV"}}, "failed": {"barrier for electrons": "an error in a change of 1.63 eV, against a bar of 0.50 and 1.60 for predicting no change"}}, "known_limit": "Against 12 measured cases on GaN and SiC, ten of this method's conduction edges were within about 0.8 eV, as often high as low. MgO's was about 3 eV too low, and that of an oxide of Al and Ti 1.5 eV too high. So a change in the barrier for electrons between insulators was no better than predicting none.", "caveats": ["By our own rule, a cell is partly crystallised if its cations' strongest Bragg peak is over half a perfect crystal's. Glassy ones have 0.15 to 0.4 of it, and some lie between.", "The hybrid's gaps of these glasses can miss those of real films by about 2 eV either way. Silica's is 9.9 eV against a measured 8.9 (Afanas'ev and Stesmans, 2000), and MgO's barriers on GaN are 2.3 eV for holes and 0.1 for electrons, against a measured 1.2 and 2.8 (Supardan and colleagues, 2019)."], "quench_ps": 14.4, "partly_crystallised": false, "density_g_cm3": 4.854, "optical_permittivity_zz": 3.673, "gap_ev": {"r2scan": 3.015, "hse06": 3.985, "dielectric_dependent_pbe0": 4.909, "dielectric_dependent_pbe0_with_vibrations": 4.848}, "cations": {"Ga": {"anions_around": 4.13, "median_bond_angstrom": 1.881}, "Y": {"anions_around": 6.261, "median_bond_angstrom": 2.301}}, "largest_force_left_ev_angstrom": 0.019, "structure_from_learned_potential": {"lattice_angstrom": [[11.72, 0.0, 0.0], [0.0, 11.72, 0.0], [0.0, 0.0, 11.72]], "sites_fractional": [["N", 0.5692, 0.7553, 0.0932], ["O", 0.1922, 0.984, 0.1582], ["Y", 0.0417, 0.2841, 0.6611], ["Y", 0.1575, 0.7845, 0.6011], ["Ga", 0.0745, 0.256, 0.3962], ["O", 0.5604, 0.9812, 0.5316], ["O", 0.7413, 0.9221, 0.95], ["Ga", 0.0311, 0.4209, 0.2082], ["Ga", 0.8832, 0.5026, 0.7057], ["O", 0.9981, 0.8892, 0.6906], ["Ga", 0.609, 0.2477, 0.325], ["O", 0.3595, 0.7726, 0.5944], ["Y", 0.4404, 0.3958, 0.7407], ["Ga", 0.8831, 0.1625, 0.2222], ["Ga", 0.6662, 0.6932, 0.736], ["Ga", 0.7678, 0.631, 0.3755], ["Y", 0.2544, 0.1992, 0.8783], ["O", 0.6499, 0.5886, 0.2789], ["Ga", 0.1671, 0.5208, 0.7584], ["O", 0.8443, 0.3596, 0.6398], ["O", 0.6802, 0.7006, 0.4923], ["O", 0.3145, 0.4472, 0.324], ["Y", 0.5985, 0.0076, 0.718], ["Y", 0.7486, 0.3098, 0.8007], ["O", 0.5905, 0.8497, 0.3181], ["O", 0.3527, 0.2964, 0.6133], ["O", 0.3672, 0.9026, 0.3533], ["Ga", 0.6131, 0.821, 0.9588], ["O", 0.1253, 0.6733, 0.7493], ["O", 0.3579, 0.7502, 0.8515], ["O", 0.641, 0.3438, 0.4448], ["O", 0.6081, 0.146, 0.0614], ["O", 0.4138, 0.0563, 0.7278], ["O", 0.529, 0.8911, 0.8413], ["Y", 0.302, 0.3006, 0.2181], ["Y", 0.4765, 0.5197, 0.268], ["Y", 0.8294, 0.3023, 0.4418], ["O", 0.6127, 0.379, 0.6947], ["O", 0.8685, 0.4841, 0.8613], ["O", 0.9785, 0.1957, 0.5068], ["O", 0.4456, 0.9538, 0.1216], ["Ga", 0.3129, 0.0215, 0.0747], ["O", 0.8137, 0.9192, 0.4792], ["O", 0.122, 0.379, 0.4893], ["N", 0.1644, 0.1374, 0.7154], ["Y", 0.2972, 0.463, 0.5017], ["Y", 0.0427, 0.3922, 0.9452], ["Y", 0.0206, 0.952, 0.1001], ["Y", 0.6817, 0.9972, 0.3823], ["O", 0.0478, 0.8045, 0.2158], ["Y", 0.2048, 0.0074, 0.3479], ["O", 0.777, 0.6053, 0.6646], ["O", 0.2047, 0.6667, 0.1064], ["O", 0.2147, 0.8871, 0.7572], ["O", 0.1748, 0.5423, 0.9243], ["Ga", 0.2536, 0.5241, 0.0651], ["Ga", 0.0991, 0.9969, 0.7505], ["O", 0.1666, 0.3627, 0.7941], ["Ga", 0.971, 0.1505, 0.9424], ["O", 0.1886, 0.6258, 0.4773], ["N", 0.8717, 0.1129, 0.0626], ["Y", 0.6409, 0.4956, 0.5501], ["O", 0.3947, 0.4631, 0.0905], ["O", 0.0522, 0.5651, 0.2832], ["O", 0.3982, 0.6975, 0.2801], ["O", 0.4756, 0.552, 0.4674], ["O", 0.9679, 0.0244, 0.2681], ["O", 0.0316, 0.4908, 0.6628], ["O", 0.9988, 0.7862, 0.9788], ["O", 0.3737, 0.1702, 0.0978], ["Ga", 0.5066, 0.0934, 0.1687], ["Ga", 0.4778, 0.8233, 0.2091], ["Ga", 0.4396, 0.0216, 0.4338], ["Y", 0.9667, 0.6598, 0.1284], ["O", 0.536, 0.6199, 0.6979], ["O", 0.2881, 0.0089, 0.9253], ["Ga", 0.7308, 0.0785, 0.9862], ["Y", 0.4853, 0.7497, 0.4527], ["O", 0.1298, 0.8584, 0.4267], ["Ga", 0.8027, 0.786, 0.5616], ["O", 0.3157, 0.5363, 0.6938], ["Ga", 0.3897, 0.6798, 0.7155], ["O", 0.6987, 0.1302, 0.832], ["O", 0.0075, 0.0038, 0.891], ["O", 0.733, 0.8358, 0.6988], ["Ga", 0.7496, 0.5476, 0.9498], ["Y", 0.2015, 0.7052, 0.2968], ["O", 0.9367, 0.2591, 0.8336], ["Ga", 0.692, 0.6988, 0.1709], ["O", 0.3058, 0.0669, 0.5], ["N", 0.7532, 0.1682, 0.3186], ["Y", 0.9527, 0.8605, 0.3683], ["O", 0.7915, 0.6236, 0.0758], ["O", 0.7021, 0.6927, 0.8862], ["O", 0.4121, 0.2989, 0.8871], ["O", 0.9356, 0.7167, 0.5051], ["Y", 0.0178, 0.5456, 0.4703], ["O", 0.9596, 0.4773, 0.0822], ["O", 0.1695, 0.3985, 0.1229], ["O", 0.1075, 0.2148, 0.9892], ["Ga", 0.3072, 0.1424, 0.6343], ["Y", 0.8885, 0.8541, 0.8397], ["Ga", 0.3641, 0.9196, 0.814], ["O", 0.197, 0.1937, 0.3242], ["O", 0.5222, 0.3341, 0.2216], ["O", 0.8282, 0.5014, 0.4395], ["Y", 0.5232, 0.3246, 0.0314], ["O", 0.6602, 0.4186, 0.945], ["N", 0.9639, 0.301, 0.2859], ["N", 0.513, 0.1144, 0.3251], ["O", 0.8271, 0.7343, 0.2685], ["Y", 0.1793, 0.7382, 0.9119]]}, "structure_after_r2scan": {"lattice_angstrom": [[11.615, 0.058, -0.085], [0.058, 11.6, 0.074], [-0.085, 0.074, 11.915]], "sites_fractional": [["N", 0.572, 0.7512, 0.0889], ["O", 0.1932, 0.9837, 0.1605], ["Y", 0.0406, 0.2848, 0.6615], ["Y", 0.1491, 0.7833, 0.6007], ["Ga", 0.075, 0.2561, 0.3977], ["O", 0.5595, 0.9865, 0.5334], ["O", 0.7436, 0.922, 0.9532], ["Ga", 0.0325, 0.4185, 0.2071], ["Ga", 0.8863, 0.5055, 0.7036], ["O", 0.9921, 0.89, 0.6925], ["Ga", 0.6069, 0.2479, 0.3264], ["O", 0.3555, 0.7736, 0.5929], ["Y", 0.4399, 0.3959, 0.7429], ["Ga", 0.8826, 0.1633, 0.2226], ["Ga", 0.6657, 0.697, 0.7359], ["Ga", 0.7638, 0.6329, 0.3738], ["Y", 0.2577, 0.1961, 0.8778], ["O", 0.6516, 0.5852, 0.2743], ["Ga", 0.1677, 0.5211, 0.7593], ["O", 0.8429, 0.3629, 0.6394], ["O", 0.68, 0.7015, 0.4897], ["O", 0.3164, 0.4433, 0.327], ["Y", 0.5976, 0.0095, 0.719], ["Y", 0.7494, 0.3119, 0.8011], ["O", 0.5896, 0.8501, 0.3162], ["O", 0.3517, 0.2965, 0.6182], ["O", 0.3642, 0.9026, 0.3663], ["Ga", 0.6154, 0.8198, 0.9573], ["O", 0.1214, 0.6738, 0.7532], ["O", 0.3593, 0.7466, 0.8488], ["O", 0.6391, 0.344, 0.445], ["O", 0.6083, 0.1448, 0.0645], ["O", 0.411, 0.0567, 0.7307], ["O", 0.5299, 0.8911, 0.8408], ["Y", 0.3068, 0.2969, 0.2211], ["Y", 0.4766, 0.5183, 0.2701], ["Y", 0.8288, 0.3028, 0.4393], ["O", 0.6121, 0.3815, 0.6944], ["O", 0.872, 0.4865, 0.8573], ["O", 0.9793, 0.1972, 0.5078], ["O", 0.4448, 0.9526, 0.128], ["Ga", 0.3115, 0.0199, 0.0744], ["O", 0.8124, 0.9162, 0.4781], ["O", 0.1234, 0.3779, 0.4895], ["N", 0.1625, 0.137, 0.7172], ["Y", 0.2992, 0.4625, 0.502], ["Y", 0.0454, 0.3909, 0.9452], ["Y", 0.0208, 0.9525, 0.101], ["Y", 0.6774, 0.9963, 0.3855], ["O", 0.0479, 0.8045, 0.217], ["Y", 0.202, 0.0065, 0.3477], ["O", 0.7814, 0.6146, 0.6638], ["O", 0.1986, 0.6655, 0.107], ["O", 0.2135, 0.8865, 0.7541], ["O", 0.1775, 0.5416, 0.9251], ["Ga", 0.2532, 0.5234, 0.0664], ["Ga", 0.0953, 0.9965, 0.7515], ["O", 0.1669, 0.3626, 0.796], ["Ga", 0.9711, 0.15, 0.9419], ["O", 0.1892, 0.6254, 0.4748], ["N", 0.8729, 0.1164, 0.063], ["Y", 0.6422, 0.4967, 0.5508], ["O", 0.3968, 0.4651, 0.0934], ["O", 0.0534, 0.5622, 0.2824], ["O", 0.3976, 0.699, 0.2763], ["O", 0.4761, 0.5538, 0.4658], ["O", 0.9698, 0.0244, 0.2674], ["O", 0.0343, 0.4922, 0.6585], ["O", 0.0006, 0.7867, 0.9798], ["O", 0.3724, 0.1696, 0.0951], ["Ga", 0.5063, 0.0937, 0.1707], ["Ga", 0.484, 0.8168, 0.2035], ["Ga", 0.4352, 0.027, 0.4374], ["Y", 0.9732, 0.6589, 0.1259], ["O", 0.5374, 0.6219, 0.6943], ["O", 0.2866, 0.0004, 0.9276], ["Ga", 0.7306, 0.0798, 0.9873], ["Y", 0.48, 0.7538, 0.4517], ["O", 0.1264, 0.8582, 0.4272], ["Ga", 0.8051, 0.7829, 0.5644], ["O", 0.3145, 0.537, 0.6926], ["Ga", 0.3893, 0.681, 0.7128], ["O", 0.6979, 0.1312, 0.8337], ["O", 0.0049, 0.0031, 0.8902], ["O", 0.7313, 0.8397, 0.6968], ["Ga", 0.7544, 0.5471, 0.9477], ["Y", 0.2008, 0.7047, 0.2967], ["O", 0.9374, 0.2593, 0.8325], ["Ga", 0.697, 0.6933, 0.1663], ["O", 0.3004, 0.0731, 0.5008], ["N", 0.7519, 0.1672, 0.3177], ["Y", 0.95, 0.8597, 0.3664], ["O", 0.7967, 0.623, 0.0716], ["O", 0.704, 0.6938, 0.8837], ["O", 0.4147, 0.2994, 0.8887], ["O", 0.9426, 0.718, 0.5092], ["Y", 0.0189, 0.5443, 0.4672], ["O", 0.9617, 0.4741, 0.0797], ["O", 0.172, 0.3956, 0.1254], ["O", 0.111, 0.2114, 0.9868], ["Ga", 0.3027, 0.142, 0.6355], ["Y", 0.8869, 0.8537, 0.8413], ["Ga", 0.3632, 0.9175, 0.8138], ["O", 0.1956, 0.1944, 0.3229], ["O", 0.5232, 0.334, 0.2197], ["O", 0.8277, 0.5029, 0.4402], ["Y", 0.5251, 0.3272, 0.0324], ["O", 0.6636, 0.4175, 0.9436], ["N", 0.9622, 0.3016, 0.2866], ["N", 0.5048, 0.1182, 0.325], ["O", 0.8284, 0.7317, 0.2671], ["Y", 0.1801, 0.7389, 0.9113]]}, "run_times": ["r²SCAN and HSE06 on the channel's crystal in our DFT code (4 atoms): 11 s on 16 vCPUs (Intel Xeon).", "melt, quench and vibrations of the glass with PET-MAD, 6 runs (112 atoms): 2,056 to 2,208 s each on 4 vCPUs (AMD EPYC).", "r²SCAN relaxation of the glass in our DFT code, 6 runs (112 atoms): 217 to 766 s each on 16 vCPUs (Intel Xeon).", "levels of the glass in our DFT code, once with HSE06 and twice with dielectric-dependent PBE0, 6 runs (112 atoms): 439 to 732 s each on 16 vCPUs (Intel Xeon).", "melt and quench of the insulator on the channel with PET-MAD, 10 runs (293 atoms): 1,426 to 2,333 s each on 16 vCPUs (AMD EPYC).", "r²SCAN relaxation of the stack in our DFT code, 10 runs (383 atoms): 389 to 829 s each on 16 vCPUs (Intel Xeon)."]}